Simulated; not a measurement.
{"formula": "CaCo6Ge6", "space_group": "Immm", "property": "plasma frequency and Fermi velocity", "method": {"name": "r²SCAN", "program": "The DFT code and BoltzTraP2 26.3.1", "known_error": "In our tests on 28 metals, its plasma frequencies missed the measured ones by 13% in the median and were mostly too high, most of all in the magnets Fe and FeSn, at 1.7 and 2.6 times the measured."}, "notes": ["BoltzTraP2 interpolated the bands from 720 irreducible k-points. The sums over the Fermi surface are at 300 K, without spin–orbit coupling. The plasma frequency is Drude's, unscreened. All electrons are taken to have one mean free path λ, which isn't calculated. Correlations that make electrons heavier are left out.", "These are the figures of the magnetic order that is given, and can change much with that order.", "The remaining notes are on the crystal's structure and ground state.", "r²SCAN puts the magnetic metals Cr, Fe and Co too low in energy beside many of their compounds, so one that has been made can seem unstable, most of all where that element is among its competing phases.", "r²SCAN can give a metal moments that are too large, or that the real one lacks, and can choose the wrong order."], "structure": {"cell": {"a": 5.024, "b": 7.869, "c": 8.865}, "sites": [["Ca", "2a", 0, 0, 0], ["Co", "4h", 0, 0.2444, 0.5], ["Co", "8k", 0.25, 0.25, 0.25], ["Ge", "4g", 0, 0.345, 0], ["Ge", "4i", 0, 0, 0.3354], ["Ge", "4j", 0.5, 0, 0.1673]], "relaxed_in": "r²SCAN", "starting_structure": "a calculated one from the Alexandria database"}, "values": {"plasma_frequency_eV": 2.32, "rms_fermi_velocity_1e5_m_per_s": 2.59, "resistivity_times_mean_free_path_1e-16_ohm_m2": 26.5, "lowest_plasma_frequency_eV": 2.06, "highest_plasma_frequency_eV": 2.74, "resistivity_times_mean_free_path_along_best_axis_1e-16_ohm_m2": 22.1, "resistivity_times_mean_free_path_along_worst_axis_1e-16_ohm_m2": 30.2}, "ground_state": {"method": "r²SCAN", "program": "dft", "energy_above_hull_meV_per_atom": 67, "magnetic_order": "antiferromagnetic"}, "notes_on_the_results": {"notes": ["The plasma frequency is 2.74 eV along b, 2.10 along c and 2.06 along a, with a root mean square of 2.32. On their own k-mesh, these sums have 0.41 states per eV and atom at the Fermi level.", "The resistivity times λ is 22.1 × 10⁻¹⁶ Ω m² along b, 28.7 along a and 30.2 along c, with a harmonic mean of 26.5."]}, "run_times": {"this_property": ["r²SCAN single point with band energies, 12 runs (26 atoms, 288 k-points, spin-polarised): from 83 s (bands at 52 k-points) to 4.0 min (bands at 240 k-points) on 16 vCPUs (AMD EPYC), summing to 31 min.", "BoltzTraP2, band interpolation and Boltzmann transport, 4 runs (26 atoms, 20 bands): from 4 s (52 irreducible k-points) to 6 s (720 irreducible k-points) on 4 vCPUs (Intel Xeon), summing to 19 s.", "Together these used 8.2 vCPU-hours."]}}